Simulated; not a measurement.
{"formula": "Ba3V2O8", "space_group": "R-3m", "property": "relaxed structure and ground state", "method": {"name": "PBEsol", "program": "dft", "in_general": "The crystal is relaxed with density functional theory in a plane-wave PAW code, using PBEsol, a GGA functional, with spin. DFT starts from a learned potential's guess (PET-MAD or PET-OMat) where that lies near the starting structure, and from the starting structure too where the guess goes far. A few collinear magnetic orders are tried wherever a moment survives, and the relaxation keeps the starting symmetry unless such an order lowers it. All this is at 0 K, for perfectly ordered crystals, without zero-point energy, spin–orbit coupling, a Hubbard U or long-range dispersion forces."}, "values": {"volume_Å3_per_atom": 15.46, "density_g_per_cm3": 5.3, "formation_energy_eV_per_atom": -2.951, "band_gap_eV": 3.77, "least_direct_gap_eV": 3.93, "magnetic_order": "none"}, "structure": {"cell": {"a": 5.735, "c": 21.163}, "sites": [["Ba", "3a", 0, 0, 0], ["Ba", "6c", 0, 0, 0.205], ["V", "6c", 0, 0, 0.4071], ["O", "6c", 0, 0, 0.3269], ["O", "18h", 0.1625, 0.8375, 0.5655]], "relaxed_in": "PBEsol", "starting_structure": "a measured one from the Crystallography Open Database", "before_relaxation": {"space_group": "R-3m", "cell": {"a": 5.773, "c": 21.339}, "sites": [["Ba", "3a", 0, 0, 0], ["Ba", "6c", 0, 0, 0.2051], ["V", "6c", 0, 0, 0.4073], ["O", "6c", 0, 0, 0.3282], ["O", "18h", 0.1616, 0.8384, 0.5655]]}}, "measured": ["Measured at an unlisted temperature: a = 5.773 Å and c = 21.339 Å (Solid State Sciences 10, 370, 2008; COD 9017819). The relaxed volume is 2.1% smaller. In the measured cell, the relaxed fractional coordinates put every atom within 0.03 Å of its measured place."], "notes_on_the_results": {"notes": ["Relaxed Ba₃V₂O₈: space group R-3m, 13 atoms in the primitive cell, 15.46 Å³ per atom, 5.30 g/cm³", "Neighbours: Ba1 has 12 O (6 at 2.73 and 6 at 3.31 Å). Ba2 has 10 O (1 at 2.58, 3 at 2.78 and 6 at 2.93 Å). V has 4 O (1 at 1.70 and 3 at 1.72 Å) [VO₄ tetrahedron]. O1 has 1 V at 1.70 Å and 4 Ba (1 at 2.58 and 3 at 3.31 Å). O2 has 1 V at 1.72 Å and 4 Ba (1 at 2.73, 1 at 2.78 and 2 at 2.93 Å). The shortest Ba–V distance is 3.51 Å, Ba–Ba 3.69 Å and V–V 3.93 Å.", "Formation energy: −2.951 eV per atom, from bcc Ba (space group Im-3m), bcc V (space group Im-3m) and O₂ molecules.", "Magnetism: no moments survive from a start with parallel spins.", "Band gap (PBEsol): 3.77 eV, indirect, from the zone-boundary point k = (0, 0, 1.5) to the zone-boundary point k = (0.5, 0, 0.5). The least direct gap is 3.93 eV, at the zone-boundary point k = (0.5, 0, 0.5). Here k is in the reciprocal axes of the conventional cell."]}, "run_times": {"this_calculation": ["PBEsol single point, 2 runs (13 atoms): 4 s (50 k-points, spin-polarised) and 4 s (196 k-points) on 4 vCPUs (AMD EPYC).", "PBEsol relaxation (13 atoms, 50 k-points, 6 steps): 5 s on 4 vCPUs (AMD EPYC).", "PBEsol single point with band energies, 3 runs (13 atoms, 4×4×4 k-mesh): from 4 s (bands at 18 k-points) to 6 s (bands at 27 k-points) on 4 vCPUs, summing to 15 s.", "Together these used 1.9 vCPU-minutes."]}}